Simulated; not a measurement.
{"property": "capture of carriers at a defect's level", "host": "β-Ga₂O₃", "formula": "Ga2O3", "space_group": "C2/m", "defect": "C on a site of O next to Fe on a site of Ga", "symbol": "C_O–Fe_Ga", "level": "(-1/-2)", "lies_on": "site 2 of Ga's 2 kinds (6 O at a mean 2.00 Å in the crystal) and site 2 of O's 3 kinds (4 Ga at a mean 2.01 Å in the crystal)", "method": "Every value is calculated by DFT, and not measured, in our plane-wave PAW DFT code. Each is under its method's name: the screened hybrid HSE06; DD-r²SCAN, which is r²SCAN with a share of 1/ε∞ = 0.265 of unscreened exact exchange; the middle-range hybrid HISS; or plain r²SCAN, whose gap is too narrow. The cell has 170 sites, on r²SCAN's lattice, with one mean-value k-point and smooth cutoffs centred on 510 eV (HSE06 and HISS) and 540 eV (DD-r²SCAN and r²SCAN). Each charge's start came from a search of many sites, shapes and spins in r²SCAN and HSE06, on an earlier build. HSE06 relaxed those starts. To find two states that a downhill path joins, one charge's structure is then given the other charge and relaxed. Each method relaxed both states at those spins, and followed each along the line through the minima, with closed shells kept unpolarised. Lower electronic states were searched for at both minima's structures, and not at the other points. The points take a looser SCF tolerance than the default, which moved a test's energy by under 0.2 meV. Where the carrier leaves its orbital on the defect, the difference of the two curves is extended as a straight line. Levels have Kumagai and Oba's correction (Phys. Rev. B 89, 195205), and count from that method's own band edges. The ions beyond the cell are added, as a second vibration that a point charge displaces, to the relaxation energies, Huang–Rhys factors, light, barriers and cross-sections. Cross-sections follow Alkauskas, Yan and Van de Walle (Phys. Rev. B 90, 075202), on each method's anharmonic curves. All take HSE06's electron–phonon coupling with the bands within 26 meV of the edge, uncorrected for the cell's charge, and a point charge's Sommerfeld factor at HSE06's harmonic mean mass. That analysis is by our own code. There is no spin–orbit coupling, dispersion term, vibrational entropy or narrowing of the gap by vibrations.", "lab_check": {"result": "This kind missed most of the marks that were set before it was compared with measurements. Only its levels passed. The figures are HSE06's, mostly for Si, Ge and GaN, and no gate oxide or silicon nitride was checked.", "levels": "Passed in HSE06 and DD-r²SCAN, and missed in the other two. 55 of 57 were found, and missed by 0.13 eV on average (10% of the gap), and by up to 0.67. DD-r²SCAN's missed by 0.13, HISS's by 0.18 and r²SCAN's by 0.28. Differences within a host missed by 0.14 eV, which is 90% of their mean size, though those over 0.2 eV had the right sign in 93% of pairs. The only three in oxides (Ga₂O₃ and ZnO) were all about 0.4 eV too shallow (34 to 71% of their depth). HSE06's gaps of GaN and AlN are 8% too narrow, and the other hybrids' 5 to 16% too wide. Oxides' gaps may be further off.", "relaxation_energies": "Missed. 20 were too large by 0.17 eV on average (53% of the measured mean), as an offset and not a factor, and the other hybrids' were larger still. In GaN about 0.07 eV of that comes from how the measured ones are defined. Changes within a host were good to 28%, and those over 0.1 eV had the right sign in 96% of pairs. Ten phonon energies were 37% too low, largely as they leave out the ions beyond the cell.", "light": "Missed. All 16 energies were too low, by 0.45 eV on average (17%; DD-r²SCAN's missed by 12% and HISS's by 11%) and by up to 1.3 in ZnO, though changes over 0.2 eV within a host all had the right sign. Ten widths in GaN were within 11% on average, but their order was unreliable.", "cross_sections": "Missed badly. 30 of 44 got a value. The 16 that release under three times their relaxation energy were off by a median factor of 10, and by up to 10⁵. The other 14 were off by a median factor of about 6,000, and by up to 10¹⁰ or more, nearly all too low, as were all 7 at attractive centres.", "barriers": "Missed. The cross-sections' own had a value for only 11, which missed by 0.02 eV on average, or as much as their size. Of the 16 classical barriers on the curves, 8 were under 0.1 eV, and the rest were 0.12 to 2.3 eV. So a high barrier or a small cross-section here doesn't show that the real capture is slow."}, "known_error": "A random sample, of 69 levels of 25 defects, was repeated in HSE06 in a cell about twice as large, at one k-point. In gaps over 2 eV the levels moved by 0.3% of the gap on average, the relaxation energies by 1.5% of their mean and the barriers by 5% of theirs. In narrower gaps those were 1.3%, 7% and 27%, the last mostly in a few cases. Cross-sections typically moved under twofold, but at worst by over 10⁵ (in Ge). By the later, fuller set of those repeats, about one in nine distances between the minima, and one in seven Huang–Rhys factors, moved by 10% or more. Searching 26 crossings in all coordinates changed their barriers by about 20% of their mean, and lowered 5 by over 0.1 eV. In a small cell, VASP's HSE06 repeated 172 sums of the two relaxation energies to 0.3% of their mean in the wider gaps, and to 0.5% in the narrower. In one more it ended in another electronic state, and was 55% higher. A barrier that rests on an extended curve is rough. Searching 61 defects again, with three times the random moves, found a lower state at 7 of their 183 stable charges (4%).", "definitions": "Q is the mass-weighted distance along the straight line from the higher charge's minimum (x = 0) to the lower's (x = 1). A charge's relaxation energy is its energy at the other's structure above its own minimum. Its phonon energy is from the cell's curvature along Q about that minimum, and its Huang–Rhys factor counts the phonons in its relaxation. A barrier on the curves is the least classical energy at which the two states meet, with the carrier at its band's edge. Tunnelling or a crossing off the line can make a real activation energy far lower, and a repulsive centre's field adds to it. Marcus's is (released − λ)²/4λ, for the mean relaxation energy λ, where the two are within twofold. A capture is inverted if it releases more than the final charge's relaxation energy. Light's energies are vertical ones, between the level and that band's edge. They're given where they lie in the gap and both charges keep the carrier on the defect, and don't show that it glows. A width is at half height, for a Gaussian. It takes one vibration along the line for all those in the cell, and so is narrower than they would give wherever soft and stiff ones both take part. A cross-section is for direct capture by many phonons alone, into one final structure, and is the coefficient over √(3kT/m), with the density-of-states mass. It leaves out capture through excited or hydrogen-like states, other vibrations, Auger capture and light, so a real one can be far larger. The carrier is taken to be in its band, though many oxides trap holes by themselves. A host's atom between the sites, with an empty site beside it, has sometimes just swung aside by about 1 Å, with its bonds whole. A small v is a vacancy.", "notes_with_values_in_HSE06_unless_they_name_another_method": ["In this host HSE06 traps a hole with no defect, about 0.24 eV from its band's edge. So a defect binds one only by as much as its level is deeper than that.", "Some of these results are doubtful; see the notes after them."], "band_gap_eV": {"HSE06": 4.21, "DD-r²SCAN": 5.54, "HISS": 5.39, "r²SCAN": 3.02}, "level_above_valence_band_eV": {"HSE06": 4.0, "DD-r²SCAN": 4.73, "HISS": 4.6, "r²SCAN": 3.46}, "distance_between_the_minima_u½Å": {"HSE06": 1.79, "DD-r²SCAN": 1.81, "HISS": 1.77, "r²SCAN": 1.84}, "longest_move_of_an_atom_Å": {"HSE06": 0.09, "DD-r²SCAN": 0.1, "HISS": 0.09, "r²SCAN": 0.09}, "part_of_each_relaxation_energy_from_ions_beyond_the_cell_eV": 0.3, "states": [{"charge": -1, "net_spin_μB": 4, "structure_in_HSE06": "One C lies on a 4-fold site of O, with 3 Ga at 1.92 to 2.02 Å and 1 Fe at 1.97 Å. One Fe lies on a 6-fold site of Ga, with 1 C at 1.97 Å and 5 O at 1.97 to 2.16 Å. Those two atoms are 1.97 Å apart.", "relaxation_energy_eV": {"HSE06": 0.81, "DD-r²SCAN": 0.87, "HISS": 0.89, "r²SCAN": 0.78}, "phonon_energy_meV": {"HSE06": 37, "DD-r²SCAN": 39, "HISS": 40, "r²SCAN": 35}, "Huang_Rhys_factor": {"HSE06": 18.0, "DD-r²SCAN": 19.0, "HISS": 18.0, "r²SCAN": 18.0}}, {"charge": -2, "net_spin_μB": 5, "structure_in_HSE06": "One C lies on a 4-fold site of O, with 3 Ga at 1.87 to 1.96 Å and 1 Fe at 1.97 Å. One Fe lies on a 6-fold site of Ga, with 1 C at 1.97 Å and 5 O at 2.01 to 2.25 Å. Those two atoms are 1.97 Å apart.", "relaxation_is_a_rough_one_from_an_extended_curve_in": "r²SCAN", "relaxation_energy_eV": {"HSE06": 0.81, "DD-r²SCAN": 0.87, "HISS": 0.89, "r²SCAN": 0.76}, "phonon_energy_meV": {"HSE06": 36, "DD-r²SCAN": 38, "HISS": 40, "r²SCAN": 35}, "Huang_Rhys_factor": {"HSE06": 18.0, "DD-r²SCAN": 19.0, "HISS": 19.0, "r²SCAN": 17.0}}], "electron_capture": {"reaction": "C_O–Fe_Ga(-1) + e⁻ → C_O–Fe_Ga(-2)", "centre": "repulsive", "energy_released_eV": {"HSE06": 0.2, "DD-r²SCAN": 0.81, "HISS": 0.79, "r²SCAN": -0.44}, "barrier_on_the_curves_eV": {"DD-r²SCAN": 0.0, "HISS": 0.0}, "Marcus's_barrier_eV": {"HSE06": 0.11, "DD-r²SCAN": 0.0, "HISS": 0.0, "r²SCAN": 0.48}, "absorbed_light_that_frees_the_carrier_eV": {"HSE06": 1.01, "DD-r²SCAN": 1.68, "HISS": 1.68, "r²SCAN": 0.34}, "doubts_on_the_cross_section": "With the coupling at C_O–Fe_Ga(-1) instead, HSE06 gives 1.2e-18 cm².", "direct_multiphonon_cross_section_at_300_K_cm²": {"HSE06": 3.4e-21, "DD-r²SCAN": 2.6e-19, "HISS": 2.4e-19, "r²SCAN": "under 1e-24"}, "its_range_among_the_hybrids_in_decades": 1.9, "in_HSE06": {"coupling_eV_per_u½Å": 0.0015, "coupling_taken_at": "C_O–Fe_Ga(-2)", "Sommerfeld_factor_at_300_K": 0.029, "coefficient_at_300_K_cm³_per_s": 7.5e-14, "cross_section_cm²": {"150 K": 3.2e-22, "450 K": 1.1e-20}, "its_activation_energy_near_300_K_eV": 0.09}}, "hole_capture": {"reaction": "C_O–Fe_Ga(-2) + h⁺ → C_O–Fe_Ga(-1)", "centre": "attractive", "energy_released_eV": {"HSE06": 4.0, "DD-r²SCAN": 4.73, "HISS": 4.6, "r²SCAN": 3.46}, "barrier_on_the_curves_eV": {"HSE06": "over 2.5", "DD-r²SCAN": "over 2.5", "HISS": "over 2.5", "r²SCAN": "over 2.5"}, "Marcus's_barrier_eV": {"HSE06": "over 2.5", "DD-r²SCAN": "over 2.5", "HISS": "over 2.5", "r²SCAN": 2.37}, "emitted_light_eV": {"HSE06": 3.2, "DD-r²SCAN": 3.86, "HISS": 3.71, "r²SCAN": 2.69}, "its_width_at_0_K_eV": {"HSE06": 0.48, "DD-r²SCAN": 0.5, "HISS": 0.51, "r²SCAN": 0.47}, "doubts_on_the_cross_section": "In HSE06 the capture releases over three times its relaxation energy, where one vibration gives far too little, and other routes usually take over. An attractive centre often captures much faster through its hydrogen-like states.", "direct_multiphonon_cross_section_at_300_K_cm²": {"HSE06": "under 1e-24", "DD-r²SCAN": "under 1e-24", "HISS": "under 1e-24", "r²SCAN": "under 1e-24"}, "in_HSE06": {"coupling_eV_per_u½Å": 0.0071, "coupling_taken_at": "C_O–Fe_Ga(-1)", "Sommerfeld_factor_at_300_K": 56.0}}, "agreement_between_methods": {"the_level_lies": {"in the gap's upper half": "HSE06, DD-r²SCAN and HISS", "outside the gap": "r²SCAN"}, "the_lower_barrier_on_the_curves_is": {"the electron's": "HSE06, DD-r²SCAN, HISS and r²SCAN"}, "the_electron's_capture_is": {"not inverted": "HSE06, DD-r²SCAN, HISS and r²SCAN"}, "the_hole's_capture_is": {"inverted": "HSE06, DD-r²SCAN, HISS and r²SCAN"}, "range_of_λ_among_the_hybrids_as_percent_of_its_mean": 9}, "atoms_in_HSE06": {"orbital_that_takes_the_carrier": "By Löwdin's projections at x = 0.5 and one k-point, which can make like atoms differ, it has 59% on C1 (mostly p) and 11% on Fe1 (mostly d), and 1% on the half of the atoms that is furthest from the defect.", "bonds_and_near_distances_that_change_most_Å_from_-1_to_-2": ["Ga2–O3 2.182 → 2.304", "O5–Fe1 2.159 → 2.250", "Ga2–O6 2.245 → 2.324", "O8–Ga3 2.167 → 2.234", "O4–Fe1 2.056 → 2.113", "Ga3–C1 2.018 → 1.962"], "columns": "atom | place at x = 0, in Å from the defect's middle | move to x = 1, in Å | moments at x = 0 and 1, in μB | Bader charges likewise", "nearest_atoms": ["C1 | 0.07 0.72 -0.67 | 0.00 0.00 0.00 | -0.29 0.19 | -1.32 -1.61", "Fe1 | -0.07 -0.72 0.67 | -0.01 0.01 0.02 | 3.85 4.13 | 1.81 1.77", "Ga1 | 1.48 0.67 -1.97 | -0.05 0.04 0.02 | -0.01 0.04 | 1.78 1.73", "O1 | -0.48 0.71 1.97 | -0.05 0.03 0.04 | 0.11 0.12 | -1.32 -1.34", "Ga2 | -1.75 0.67 -1.43 | 0.08 0.03 -0.05 | 0.00 0.03 | 1.90 1.83", "O2 | 1.87 -0.80 1.04 | 0.03 -0.03 0.07 | 0.07 0.09 | -1.32 -1.34", "Ga3 | -0.06 2.18 0.71 | -0.01 -0.03 -0.04 | 0.01 0.04 | 1.92 1.86", "O3 | -2.01 -0.92 0.04 | -0.03 -0.07 0.01 | 0.07 0.08 | -1.34 -1.35", "O4 | -0.39 -2.35 1.88 | -0.01 -0.05 0.03 | 0.07 0.05 | -1.33 -1.35", "O5 | 0.11 -2.37 -0.72 | -0.01 -0.09 -0.01 | 0.05 0.06 | -1.34 -1.35", "O6 | -2.00 2.34 0.05 | -0.02 0.07 0.01 | 0.00 0.01 | -1.35 -1.36", "O7 | -1.47 2.25 -2.56 | -0.05 0.05 -0.04 | -0.02 0.01 | -1.34 -1.35", "O8 | 0.12 3.80 -0.72 | -0.01 0.07 -0.03 | -0.01 0.01 | -1.35 -1.35"]}, "curves_in_HSE06": {"columns": "x | Q in u½Å | the cell's energy in eV above its own minimum, of C_O–Fe_Ga(-1) | of C_O–Fe_Ga(-2). Brackets mark a point that the curve leaves out, as one charge's electrons are changing their state there or before it, and a dash one that wasn't obtained.", "points": ["-2.20 | -3.94 | 2.603 | –", "-1.62 | -2.91 | 1.403 | –", "-1.07 | -1.91 | 0.603 | (1.807)", "-0.52 | -0.93 | 0.142 | 1.171", "0.00 | 0.00 | 0.000 | 0.511", "0.25 | 0.45 | 0.032 | 0.288", "0.50 | 0.90 | 0.129 | 0.128", "0.75 | 1.34 | 0.289 | 0.032", "1.00 | 1.79 | 0.511 | 0.000", "1.52 | 2.73 | 1.178 | 0.140", "2.08 | 3.73 | 2.183 | 0.600", "2.66 | 4.76 | 3.514 | 1.399", "3.26 | 5.84 | 5.233 | 2.599"]}, "host_crystal": {"primitive_cell_Å": ["0.0000 3.0398 0.0000", "-1.3888 0.0000 5.6410", "6.1283 -1.5199 0.0022"], "supercell_matrix": [[-2, -2, -1], [-4, 1, 0], [1, -1, -2]], "nearest_image_Å": 12.6, "means_over_directions_in_r²SCAN": {"optical_permittivity": 3.78, "static_permittivity": 11.0, "mean_longitudinal_optical_phonon_meV": 80}, "masses_of_one_band_and_valley_in_HSE06": {"electron": {"density_of_states": 0.27, "harmonic_mean": 0.27}, "hole": {"density_of_states": 3.7, "harmonic_mean": 3.6}}}, "notes_on_the_results": {"notes_with_values_in_HSE06_unless_they_name_another_method": ["This C_O–Fe_Ga(-1) lies 0.14 eV above the lowest that was found at that charge, which lies on site 2 of Ga's 2 kinds (6 O at a mean 2.00 Å in the crystal) and site 3 of O's 3 kinds (3 Ga at a mean 1.87 Å in the crystal). The level between the two charges' lowest states, which needs a change of site, is at 4.14 eV from the valence band's edge.", "In the search for starts C_O–Fe_Ga(-2) had another spin within 0.1 eV, so its spin is undecided.", "In r²SCAN the search's lowest C_O–Fe_Ga(-2) had a net spin of 3 μB, but that method's values here are at HSE06's spin.", "In the search for starts this pair at -2 lay above its separated parts at every Fermi level, so there it isn't bound, and would last only while they can't move.", "In r²SCAN the level lies outside the gap, so one of the two charges would give up its carrier to a band."]}, "run_times": ["HSE06 relaxation and search for lower electronic states in our DFT code, 4 runs (170 atoms): 36 to 77 s each on one H100.", "HSE06 in our DFT code: both charges' relaxations, the points of both curves, and the searches for lower electronic states (170 atoms): 403 s on one H100.", "HSE06 relaxation of the perfect supercell, and band edges in the primitive cell, in our DFT code (170 atoms): 19 s on one H200.", "HSE06 electron–phonon couplings with the band edges in our DFT code (170 atoms): 212 s on one H100.", "DD-r²SCAN in our DFT code: both charges' relaxations, the points of both curves, and the searches for lower electronic states (170 atoms): 444 s on one H100.", "DD-r²SCAN relaxation of the perfect supercell, and band edges in the primitive cell, in our DFT code (170 atoms): 17 s on one H200.", "HISS in our DFT code: both charges' relaxations, the points of both curves, and the searches for lower electronic states (170 atoms): 484 s on one H100.", "HISS relaxation of the perfect supercell, and band edges in the primitive cell, in our DFT code (170 atoms): 51 s on one H200.", "r²SCAN in our DFT code: both charges' relaxations, the points of both curves, and the searches for lower electronic states (170 atoms): 1,869 s on 32 vCPUs (Intel Xeon 6975P-C).", "r²SCAN relaxation of the perfect supercell, and band edges in the primitive cell, in our DFT code (170 atoms): 20 s on 32 vCPUs (AMD EPYC)."]}